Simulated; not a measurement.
{"formula": "In4Ga3Sn2", "space_group": "C2/c", "property": "Bader charges", "method": {"name": "r²SCAN, with Bader's analysis of the density", "program": "our DFT code", "known_error": "In our tests on over 100 crystals, our DFT code's and VASP's mean charges of an element differed by 0.01 e in the median, and by about 0.3 e at most, in perchlorates, where our DFT code's match a calculation with all the electrons."}, "notes": ["Sites are numbered by element in the order of the structure's list, and are given only where an element's atoms differ by 0.05 e or more.", "A Bader charge is not an oxidation state: in a salt it's usually smaller, and in an alloy it also counts how the atoms share the space.", "Our own script averages the atoms' charges, and gives any maximum of the density on a bond between two like atoms of a non-metal or metalloid to those atoms.", "Electrons between the atoms, as in an electride, count as an atom's unless the density has a maximum there.", "The values leave out spin–orbit coupling.", "The remaining notes are on the crystal's structure and ground state.", "r²SCAN puts grey tin, the reference for Sn, about 0.1 eV per atom too far below white tin, the metal (against the real difference in Mehl et al., arXiv:2010.07168). So a metal's formation energy can be about 0.1 eV too high for each Sn atom, as our fit to measured intermetallics also finds, with a wide scatter. That changes its energy above the hull only where elemental Sn is a competing phase."], "values": {"mean_charges_e": {"In": 0.12, "Ga": -0.08, "Sn": -0.11}, "charges_of_unlike_sites_e": {"In1": 0.06, "In2": 0.17}, "mean_basin_volumes_Å3": {"In": 25.7, "Ga": 20.6, "Sn": 28.0}}, "structure": {"cell": {"a": 11.637, "b": 13.999, "c": 5.972, "beta": 114.96}, "sites": [["In", "8f", 0.0511, 0.1778, 0.0422], ["In", "8f", 0.1595, 0.3209, 0.678], ["Ga", "4e", 0, 0.5161, 0.25], ["Ga", "8f", 0.1258, 0.0031, 0.3495], ["Sn", "8f", 0.1859, 0.3894, 0.2088]], "relaxed_in": "r²SCAN", "starting_structure": "a calculated one from the Alexandria database"}, "ground_state": {"method": "r²SCAN", "program": "our DFT code", "energy_above_hull_meV_per_atom": 87, "magnetic_order": "none"}, "run_times": {"this_property": ["Our DFT code, r²SCAN single point with Bader charges (18 atoms, 216 k-points): 33 s on 16 vCPUs (Intel Xeon)."]}}